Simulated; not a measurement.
{"formula": "HfZrO4", "space_group": "P2_1", "property": "a dopant's or impurity's charge states, levels and formation energy", "of": {"defect": "Ga on Zr's site"}, "series": ["Guests on Zr's site in HfZrO4 (P2_1)", "Ga on Zr's site in different crystals"], "results": {"r²SCAN": {"method": {"name": "r²SCAN supercell at one k-point, searched from several starting structures in PBEsol, corrected for its size, and set against HSE06's band edges, with the energies of the states that are stable or nearly so from a larger supercell of 192 atoms", "program": "VASP 6.6.1 for the supercells and the alignment of the band edges, and our DFT code for the host's permittivities, gap in HSE06 and competing phases, with our own scripts for the search, the relaxations and the size correction", "known_error": "As it's run here, 23 levels of single acceptors were 0.20 eV from measured ones on average, or 48% of their mean depth, and mostly too deep. It gave no value for 1 more, which may be the harder ones. The tests of the method as it's run here weren't blind: the calculation, and our rules for which values count, were refined after results on those cases had been seen, though nothing was fitted to them. With earlier builds and no larger supercell, a blind test missed our pass mark on 15 acceptors, whose depths were 0.20 eV from measured ones on average (75% of the mean depth), and mostly too large. Formation energies were checked only for 8 interstitial 3d metals in Si, and were 0.43 eV (16%) from measured ones on average, and mostly too low.", "formation_energies": "They are VASP's, all lowered by 0.03 eV, which is our DFT code's difference from it on single points at a charge of −1, each with its own elements. That is because VASP's PAW files here are lighter. At a charge of −3 the shifted energy still lies about 0.12 eV below our DFT code's."}, "values": {"host_band_gap_in_HSE06_eV": 5.71, "stable_charges": [1, -1], "further_charges_may_be_stable": true, "transition_levels": [{"charges": "+1/-1", "above_valence_band_eV": 1.05, "below_conduction_band_eV": 4.66}], "formation_energy_with_fermi_level_at_valence_band_top_eV": {"+1": 1.34, "0": 2.51, "-1": 3.44}, "formation_energy_with_fermi_level_in_mid_gap_eV": 0.59, "growth_for_these_energies": {"favours_the_defect": "most", "chemical_potentials_from_elements_at_0_K_eV": {"Ga": -3.57, "Zr": -9.04}, "in_equilibrium_with": ["the phases into which the crystal would decompose, in its place", "O₂ gas at 1000 K and 1 bar", "solid Ga₂O₃ from the Materials Project", "solid ZrO₂ from the Materials Project"]}}, "bader_charges": {"method": "Bader's partition of r²SCAN's density in our DFT code, on VASP's structures and spins, in units of e. They are usually much smaller than formal charges.", "by_the_cell's_charge": {"+1": {"guest": 2.02, "atom_that_it_replaces": 2.69, "nearest_neighbours": [{"element": "O", "count": 5, "mean_charge": -1.22, "in_the_perfect_crystal": -1.36}]}, "−1": {"guest": 2.0, "atom_that_it_replaces": 2.69, "nearest_neighbours": [{"element": "O", "count": 6, "mean_charge": -1.35, "in_the_perfect_crystal": -1.36}]}, "−3": {"guest": 0.87, "atom_that_it_replaces": 2.69, "nearest_neighbours": [{"element": "O", "count": 6, "mean_charge": -1.33, "in_the_perfect_crystal": -1.36}]}}}, "second_code": {"method": "Our DFT code repeated the stable states in r²SCAN as single points on VASP's structures and spins, with its own PAW files and its own energies of the elements. It then searched each for a lower electronic state, with the spin free and the atoms held. The structures, the band edges, any change in a larger supercell and any hydrogen-like estimate are taken from the first calculation, so those aren't checked.", "levels_above_valence_band": {"(+1/−1)": {"VASP_eV": 1.05, "dft_eV": 1.08, "difference_as_percent_of_the_gap": 0.6}}, "formation_energy_from_the_elements_in_mid_gap": {"VASP_eV": 6.09, "dft_eV": 6.06, "difference_as_percent": -0.5}, "search_by_charge": {"+1": "It found no state more than 0.05 eV lower.", "−1": "It found no state more than 0.05 eV lower.", "−3": "It found no state more than 0.05 eV lower."}}, "g0w0": {"method": "Our DFT code ran G₀W₀ from r²SCAN, without spin–orbit coupling, on the host's own cell, with a k-mesh of 3×3×3, and on the defect's closed shells, with the supercell's 96 sites and one k-point. A closed shell's quasiparticle gives the level with the atoms held, and our own code corrects that for the cell's size, taking its charge as a point. VASP's energy of the relaxation that follows is added where an electron leaves, and subtracted where one arrives. A level that takes several electrons at once is the mean of its steps. These levels weren't converged in the cell's size or checked against measurements, and a d or f level can depend strongly on the functional from which G₀W₀ starts.", "host's_gap_eV": 6.01, "levels": {"(+1/−1)": {"r²SCAN's_level_as_percent_of_HSE06's_gap": 18, "no_value_in_G₀W₀": "Some of the charge went to a band."}}}}, "HSE06": {"method": {"name": "HSE06 supercell at one k-point, with the atoms relaxed from where r²SCAN left them after a search in PBEsol, and corrected for its size, with r²SCAN's changes of energy in a larger supercell of 192 atoms", "program": "Our DFT code, after the semilocal runs in VASP 6.6.1, with our own scripts for the search, the relaxations and the size correction", "known_error": "As it's run here, 22 levels of single acceptors were 0.12 eV from measured ones on average, or 29% of their mean depth. It gave no value for 2 more, which may be the harder ones. The tests of the method as it's run here weren't blind: the calculation, and our rules for which values count, were refined after results on those cases had been seen, though nothing was fitted to them."}, "values": {"host_band_gap_eV": 5.74, "stable_charges": null, "transition_levels": [{"charges": "+1/-1", "above_valence_band_eV": 1.22, "below_conduction_band_eV": 4.52}, {"charges": "-1/-3", "above_valence_band_eV": null, "below_conduction_band_eV": null}]}}, "DD-RSH-CAM": {"method": {"name": "DD-RSH-CAM supercell at one k-point, with the atoms relaxed from where r²SCAN left them after a search in PBEsol, and corrected for its size, with r²SCAN's changes of energy in a larger supercell of 192 atoms", "program": "Our DFT code, after the semilocal runs in VASP 6.6.1, with our own scripts for the search, the relaxations and the size correction", "known_error": "As it's run here, 20 levels of single acceptors were 0.53 eV from measured ones on average, or 122% of their mean depth, and mostly too deep. We count that as a miss. It gave no value for 4 more, which may be the harder ones. The tests of the method as it's run here weren't blind: the calculation, and our rules for which values count, were refined after results on those cases had been seen, though nothing was fitted to them."}, "values": {"host_band_gap_eV": 6.72, "stable_charges": null, "transition_levels": [{"charges": "+1/-1", "above_valence_band_eV": 1.92, "below_conduction_band_eV": 4.8}, {"charges": "-1/-3", "above_valence_band_eV": null, "below_conduction_band_eV": null}]}}}, "formation_energy_from_the_elements_in_mid_gap": {"about": "The guest comes from its element at 0 K, and any atom that it replaces returns to its own, so no compound limits their chemical potentials. The Fermi level is in the middle of HSE06's gap, and each method has its own lowest charge there. The elements have r²SCAN's structures and magnetic orders in each method, but for weak moments and moves worth under 0.05 eV, and any change that r²SCAN found in a larger supercell is added in each. Unless it's noted otherwise, the r²SCAN and rev-vdW-DF2 values are VASP's, shifted by our DFT code's difference from it on single points in r²SCAN. The HSE06 value comes from the same code and supercells as its levels, with no dispersion forces. The rev-vdW-DF2 value comes from single points in VASP on r²SCAN's structures and spins, at each charge within 0.5 eV of the lowest in r²SCAN. HSE06's and rev-vdW-DF2's formation energies haven't been checked against measurements. HSE06's value rests on elemental Zr, and a hybrid is poorly suited to a metal with partly filled d bands.", "r²SCAN": {"program": "VASP, shifted towards our DFT code", "charge": -1, "energy_eV": 6.06}, "HSE06": {"program": "our DFT code", "charge": -1, "energy_eV": 6.07, "by_charge_with_fermi_level_at_valence_band_top_eV": {"+1": 6.5, "−1": 8.94}}, "rev-vdW-DF2": {"program": "VASP, shifted towards our DFT code", "charge": -1, "energy_eV": 5.79}, "agreement": {"on_the_sign": "they agree", "spread_eV": 0.28, "spread_as_percent_of_the_mean_size": 5}}, "explaining_quantities": {"about": "These are for the first supercell, and the charges that came out stable, except those whose energy is only an estimate. Each functional relaxes from the last one's structure, and stops once it's predicted to gain under 8 meV more (16 in r²SCAN, after its first step), so distances may be a few hundredths of an Å off its own minimum, or still the last one's. One k-point can split bonds that should be equal, by as much as 6% for a soft centre in a narrow gap, and so a splitting of that size doesn't show a real distortion. A guest's move off its site may be false too. Orbitals are Kohn–Sham ones at the supercell's one k-point, which misses the band edges, and count from that functional's own valence-band top with no correction for the cell's charge, so they aren't transition levels. The nearest atoms needn't all be bonded.", "host_band_edges_on_r²SCAN's_structure_with_the_mean_potentials_aligned": {"r²SCAN": {"valence_band_top_eV": 0.0, "conduction_band_bottom_eV": 4.57}, "HSE06": {"valence_band_top_eV": -0.73, "conduction_band_bottom_eV": 4.98}}, "host_static_permittivity_in_r²SCAN_principal_values": [20.5, 24.6, 25.8], "r²SCAN": {"moments_and_shares": "within VASP's atomic spheres", "nearest_atoms_of_the_replaced_atom_Å": {"O": [2.04, 2.14, 2.14, 2.15, 2.17, 2.27, 2.27]}, "by_charge": {"+1": {"nearest_atoms_Å": {"O": [1.88, 1.93, 1.98, 2.03, 2.06, 2.44, 2.45]}, "guest_off_its_site_Å": 0.38, "largest_move_of_a_host_atom_Å": 1.06, "the_cell's_moment_μB": 0, "highest_filled_orbital": {"eV": -0.08, "percent_on_the_guest": 0}, "lowest_empty_orbital": {"eV": 3.63, "percent_on_the_guest": 1}}, "-1": {"no_atom_moved_in_this_functional": true, "nearest_atoms_Å": {"O": [1.97, 2.01, 2.06, 2.08, 2.1, 2.22, 2.72]}, "guest_off_its_site_Å": 0.2, "largest_move_of_a_host_atom_Å": 0.27, "the_cell's_moment_μB": 0, "highest_filled_orbital": {"eV": -0.02, "percent_on_the_guest": 0}, "lowest_empty_orbital": {"eV": 4.63, "percent_on_the_guest": 1}}, "-3": {"is_settled": false, "nearest_atoms_Å": {"O": [2.14, 2.32, 2.37, 2.39, 2.52, 2.59, 2.63]}, "guest_off_its_site_Å": 0.15, "largest_move_of_a_host_atom_Å": 0.35, "the_cell's_moment_μB": 0, "highest_filled_orbital": {"eV": 3.41, "percent_on_the_guest": 51}, "lowest_empty_orbital": {"eV": 4.63, "percent_on_the_guest": 0}}}}, "HSE06": {"moments_and_shares": "Hirshfeld's and Voronoi's, in our DFT code", "nearest_atoms_of_the_replaced_atom_Å": {"O": [2.04, 2.13, 2.14, 2.15, 2.16, 2.25, 2.26]}, "by_charge": {"+1": {"is_settled": false, "nearest_atoms_Å": {"O": [1.91, 1.96, 2.02, 2.06, 2.42, 2.52]}, "guest_off_its_site_Å": 0.4, "largest_move_of_a_host_atom_Å": 1.09, "the_cell's_moment_μB": 0, "highest_filled_orbital": {"eV": -0.08, "percent_on_the_guest": 0}, "lowest_empty_orbital": {"eV": 5.55, "percent_on_the_guest": 2}}, "-1": {"is_settled": false, "nearest_atoms_Å": {"O": [1.95, 1.99, 2.04, 2.06, 2.09, 2.22, 2.73]}, "guest_off_its_site_Å": 0.2, "largest_move_of_a_host_atom_Å": 0.28, "the_cell's_moment_μB": 0, "highest_filled_orbital": {"eV": -0.06, "percent_on_the_guest": 0}, "lowest_empty_orbital": {"eV": 5.82, "percent_on_the_guest": 1}}, "-3": {"is_settled": false, "nearest_atoms_Å": {"O": [2.14, 2.33, 2.39, 2.39, 2.53, 2.6, 2.63]}, "guest_off_its_site_Å": 0.15, "largest_move_of_a_host_atom_Å": 0.36, "the_cell's_moment_μB": 0, "highest_filled_orbital": {"eV": 3.89, "percent_on_the_guest": 46}, "lowest_empty_orbital": {"eV": 5.82, "percent_on_the_guest": 0}}}}, "DD-RSH-CAM": {"moments_and_shares": "Hirshfeld's and Voronoi's, in our DFT code", "nearest_atoms_of_the_replaced_atom_Å": {"O": [2.03, 2.12, 2.12, 2.13, 2.16, 2.25, 2.29]}, "by_charge": {"+1": {"is_settled": false, "nearest_atoms_Å": {"O": [1.91, 1.95, 2.01, 2.02, 2.42, 2.59]}, "guest_off_its_site_Å": 0.4, "largest_move_of_a_host_atom_Å": 1.11, "the_cell's_moment_μB": 0, "highest_filled_orbital": {"eV": -0.08, "percent_on_the_guest": 0}, "lowest_empty_orbital": {"eV": 6.64, "percent_on_the_guest": 2}}, "-1": {"is_settled": false, "nearest_atoms_Å": {"O": [1.96, 1.97, 2.04, 2.07, 2.07, 2.22, 2.77]}, "guest_off_its_site_Å": 0.2, "largest_move_of_a_host_atom_Å": 0.29, "the_cell's_moment_μB": 0, "highest_filled_orbital": {"eV": -0.07, "percent_on_the_guest": 0}, "lowest_empty_orbital": {"eV": 6.82, "percent_on_the_guest": 0}}, "-3": {"is_settled": false, "nearest_atoms_Å": {"O": [2.14, 2.35, 2.37, 2.41, 2.56, 2.64, 2.66]}, "guest_off_its_site_Å": 0.16, "largest_move_of_a_host_atom_Å": 0.39, "the_cell's_moment_μB": 0, "highest_filled_orbital": {"eV": 4.14, "percent_on_the_guest": 48}, "lowest_empty_orbital": {"eV": 6.81, "percent_on_the_guest": 0}}}}}, "structure": {"host": {"relaxed_in": "r²SCAN", "relaxed_by": "our DFT code", "cell": {"a": 5.051, "b": 5.078, "c": 5.266, "beta": 90.03}, "sites": [["Hf", "2a", 0.2324, 0, 0.032], ["Zr", "2a", 0.234, 0.501, 0.4687], ["O", "2a", 0.0368, 0.2497, 0.7328], ["O", "2a", 0.0386, 0.7501, 0.7708], ["O", "2a", 0.428, 0.1385, 0.3663], ["O", "2a", 0.4337, 0.6431, 0.1328]], "starting_structure": "an ordered model of a disordered alloy, made by putting other elements into a structure from the Materials Project or the Crystallography Open Database and relaxing it with the learned potential PET-OMat"}, "defect_in_r²SCAN": {"supercell_vectors_Å": [[-0.005, 0.0, 10.532], [10.099, 0.0, 5.265], [-0.002, 10.155, 5.266]], "the_16_nearest_atoms_from_the_guest_by_charge_Å": {"+1": [["O", -0.74, -0.99, 1.42], ["O", 1.62, 1.04, -0.07], ["O", -1.15, -1.05, -1.23], ["O", -1.01, 1.46, -0.99], ["O", 1.2, -1.59, -0.51], ["O", 1.49, 1.12, -1.58], ["O", -0.77, 1.56, 1.72], ["Zr", -2.11, -2.31, 0.38], ["O", 1.91, -1.44, 2.09], ["Hf", 0.28, -2.3, -2.25], ["O", -3.04, 0.93, 0.92], ["Hf", -2.08, 0.25, -2.59], ["Hf", -2.07, 0.26, 2.69], ["Zr", -2.05, 2.76, 0.38], ["Hf", 0.21, 2.85, -2.24], ["Zr", 2.93, -2.28, 0.36]], "-1": [["O", 1.51, 0.8, 0.99], ["O", 0.9, -1.74, -0.45], ["O", -1.05, -1.03, 1.44], ["O", 0.95, 0.86, -1.63], ["O", -1.38, 1.34, -0.84], ["O", -1.47, -1.18, -1.19], ["O", -1.26, 1.52, 1.88], ["O", 1.59, -1.71, 2.21], ["Hf", -0.1, -2.42, -2.2], ["Hf", -0.1, 2.63, -2.13], ["Zr", -2.43, -2.35, 0.42], ["Hf", -2.44, 0.12, -2.48], ["O", 0.88, 3.42, -0.43], ["Zr", 2.59, -2.42, 0.43], ["Hf", 2.6, 0.12, -2.51], ["Zr", -2.44, 2.63, 0.46]], "-3, not settled": [["O", 1.81, 0.77, 0.83], ["O", -1.22, -1.31, 1.48], ["O", 0.85, -2.12, -0.63], ["O", 1.0, 0.92, -1.96], ["O", -1.63, -1.34, -1.39], ["O", -1.32, 1.44, 1.7], ["O", -1.72, 1.46, -1.35], ["O", 1.55, -1.78, 2.04], ["Hf", -0.17, -2.51, -2.33], ["Hf", -0.14, 2.55, -2.33], ["Zr", -2.46, -2.46, 0.27], ["O", 0.87, 3.33, -0.61], ["Zr", -2.44, 2.53, 0.25], ["Hf", -2.48, 0.02, 2.57], ["O", 0.87, 0.75, 3.39], ["Zr", 2.55, -2.51, 0.28]]}}}, "notes": {"on all the methods": ["Charges from +1 to −3 were calculated, in a supercell of 96 atoms whose images lie 10.5 Å apart. There, at one mean-value k-point, away from Γ, VASP relaxed 84 defect structures with PBEsol, and then, with r²SCAN, the best at each charge that the defect held. A relaxation stops, often at its first step in the second functional, once it is predicted to gain under 4 meV more in the first or 8 meV in the second (16 after its first step), and that gain is counted. One that runs out of steps may have up to 50 meV left. The size correction (after Kumagai and Oba) uses a static permittivity of 20 to 26 by axis. Of the structures in PBEsol, 36 began from random distortions, at charges of +1, 0, −1, −2 and −3, and nine of these came to no usable end. Where PBEsol left other forms near the best there, the lowest few were relaxed in r²SCAN too. Last, three in PBEsol began from the best structure of a nearby charge. That stage found no clearly lower state that is counted.", "This Ga has no valence electron left to give once the defect's charge is −1, so at +1 the further holes are on the host's atoms.", "Only the nearest neighbours are listed, so longer bonds may be left out.", "Every value leaves out spin–orbit coupling, which in r²SCAN narrows the host's gap by 0.03 eV (1%).", "The host was relaxed with its symmetry kept. On a coarser k-mesh that both codes took, VASP's gap with the supercell's PAW files differs from our DFT code's in HSE06 by −0.027 eV (−0.5%), and in DD-RSH-CAM by −0.045 eV (−0.7%). The conduction-band bottom is set by our DFT code's gap, so depths below it from VASP's cells would change by as much against VASP's own.", "DD-RSH-CAM's share of exact exchange comes from the electronic permittivity in r²SCAN, and wasn't made self-consistent. Fitted to the screening in the random-phase approximation on r²SCAN's bands, its inverse range is 1.51 Å⁻¹.", "The search can still miss a lower structure. In 91 settled defects of a random sample, twelve further random starting structures at each charge that they held lowered the least energy at some Fermi level by over 0.1 eV in 11, in r²SCAN's first supercell. The median of those falls was 0.4 eV (17% of the gap), and the largest 1.9 eV. Counting unstable charges too, 27 of 424 states fell by over 0.1 eV. This record's values include no such further random structures.", "To scale any error here, 0.1 eV is 1.8% of this crystal's gap in HSE06. The tests and other runs of ours that the methods' notes cite mostly used earlier builds of the programs."], "on r²SCAN": ["Aligned by the mean electrostatic potential, HSE06's valence-band top lies 0.73 eV below r²SCAN's, and its conduction-band bottom 0.41 eV above r²SCAN's, whose gap is 4.57 eV with the supercell's settings. Unless it is said below, a deep level stays put while those edges move, so its depth changes by that edge's shift.", "With r²SCAN, VASP also relaxed the states that are stable or nearly so in a larger supercell, of 192 atoms whose images lie 14.3 Å apart, and corrected them likewise. That changed their energies by −0.01 eV at +1, +0.02 eV at 0, +0.01 eV at −1, 0.00 eV at −2 and −0.03 eV at −3. The results include those changes, while the structures and the relaxation that follows a capture are the first cell's. Any other charge takes the change of the nearest one that was repeated. Counting from the valence-band top, the first cell alone gave (+1/−1) at 1.03 eV; (−1/−3) at 5.25 eV. Not all of that is settled.", "The level (+1/−1) takes more than one electron at once (negative U), and there the charge 0 lies 0.12 eV higher.", "At a charge of −1, it has 6 O at 1.97 to 2.22 Å, where Zr had 7 O at 2.04 to 2.26 Å (of which 1 O is now 2.72 Å away). At a charge of +1, it has 6 O at 1.88 to 2.45 Å, where Zr had 7 O at 2.04 to 2.26 Å (of which 1 O is now 2.44 Å away), and lies 0.4 Å off the site, and one O atom has moved 1.1 Å off its site, and two O have formed a bond of 1.52 Å. At a charge of −3, it has 6 O at 2.14 to 2.59 Å, where Zr had 7 O at 2.04 to 2.26 Å (of which 1 O is now 2.63 Å away).", "These energies put the crystal 19 meV per atom above its competing phases of other formulas, which is within the functional's error, so it is taken as level with them, which narrows the chemical potentials' range or fixes them.", "The following capture's numbers are only for information, and aren't settled, since its level may in truth be shallow. At a charge of 0 the defect can capture an electron from the conduction-band bottom, which frees 4.78 eV. The atoms then move, by 2.2 amu^½ Å in mass-weighted distance, and give 1.03 eV to phonons, so the emission peaks at 3.74 eV. Of that relaxation, 0.32 eV is the correction for the cell's size, mostly for the ions' polarisation beyond it. The motion and its forces are only those within the cell. By the forces that set off that motion, the phonons' mean energy is 52 meV, and so the Huang–Rhys factor is 20. That makes the band 0.55 eV wide at half its height in the cold, and 0.62 eV at 300 K. The two states' parabolas cross 3.4 eV up, which is the classical barrier to capture without light. Any error in HSE06's gap passes into these energies. This capture is at the level (0/−1), 0.93 eV above the valence-band top and 4.78 eV below the conduction-band bottom. That isn't among the levels above, since the state at a charge of 0 misses being stable by 0.12 eV where it comes nearest. In that state, with one unpaired electron and 71% of the atoms' spin on two O, it has 6 O at 1.97 to 2.12 Å, where Zr had 7 O at 2.04 to 2.26 Å (of which 1 O is now 2.71 Å away).", "At a charge of −3, but for the move of the conduction-band bottom to HSE06's, electrons are bound hardly more deeply than in the perfect crystal, if at all, and may lie on the host. So that charge isn't counted. Whether a charge more negative than −1 is stable isn't known, since that turns on an energy that this method can't give.", "These numbers aren't settled, and are only for information. With the Fermi level at the valence-band top, the formation energy came out at 8.77 eV at a charge of −2 and 13.90 eV at −3. Counted from the valence-band top, the runs put the level (−1/−3) at 5.23 eV.", "O₂ is taken as no richer than at 1000 K and 1 bar, and all else is at 0 K. With the Fermi level less than 2.27 eV below the conduction-band bottom its energy is below zero, so it would form until it had pushed the Fermi level back.", "HSE06 often makes so wide a gap too narrow, by a few tenths of an eV or, in the widest, by over 2 eV, so levels may lie further from one edge or both than is given, and one just inside the true gap may be missed. The edges' error also passes into the formation energies of charged states, and of those with a shallow or localised carrier.", "The chemical potentials rest on energies at 0 K in r²SCAN, by our DFT code, of the elements, the host and any competing phases, each relaxed within its symmetry and searched for lower magnetic states in small cells. Those phases were picked from lists of known and predicted crystals by earlier calculations and learned potentials' estimates, so one may have been missed. Unmeasured cells that seem to be only the host with a little of the guest weren't counted.", "Between the charges +1 and −1 this Ga's Bader charge changes by only 0.02 e, so the carriers that make that difference probably lie mostly on the host's atoms."], "on HSE06": ["Our DFT code then relaxed the perfect cell and five of the defect's structures in HSE06, on the same lattice. The perfect cell's atoms moved by up to 0.02 Å, which gained 0.13 eV, and the defect's structures were given the same moves beforehand. The valence-band top and the gap of 5.74 eV are HSE06's by our DFT code for the crystal's own cell, whose atoms were relaxed likewise, but on a k-mesh and with its symmetry kept. That widened the gap by 0.03 eV.", "The study in r²SCAN has these doubts. At a charge of −3, but for the move of the conduction-band bottom to HSE06's, electrons are bound hardly more deeply than in the perfect crystal, if at all, and may lie on the host. So that charge isn't counted. Whether a charge more negative than −1 is stable isn't known, since that turns on an energy that this method can't give. The hybrid started only from its structures, so a level beside a charge of −3 isn't settled here either.", "At each structure's end our DFT code searched for a lower electronic state, with the net spin free. The atoms were held in that search, so it can miss a state that is lower only once they have moved. For the states that count it found none more than 0.03 eV lower.", "With r²SCAN, VASP also relaxed the states that are stable or nearly so in a larger supercell, of 192 atoms whose images lie 14.3 Å apart, and corrected them likewise. That changed their energies by −0.01 eV at +1, +0.02 eV at 0, +0.01 eV at −1, 0.00 eV at −2 and −0.03 eV at −3. HSE06 wasn't run in that cell, and its energies at those charges are given the same changes. Any other charge takes the change of the nearest one that was repeated.", "As the Fermi level rises through the gap, the defect's charge seems to go from +1 to −1, then −3. (+1/−1) lies 1.22 eV above the valence-band top and 4.52 eV below the conduction-band bottom. It takes more than one electron at once (negative U), and there the charge 0 lies 0.36 eV higher. (−1/−3) isn't settled, and came out 5.37 eV above the valence-band top and 0.37 eV below the conduction-band bottom. It takes more than one electron at once (negative U), and there the charge −2 lies 0.12 eV higher.", "Counting from the valence-band top, the study from r²SCAN's energies, in HSE06's gap of 5.71 eV on r²SCAN's structure, has (+1/−1) at 1.05 eV; (−1/−3) at 5.23 eV. Not all of that study's levels are settled.", "At a charge of −1, it has 6 O at 1.95 to 2.22 Å, where Zr had 7 O at 2.03 to 2.26 Å (of which 1 O is now 2.73 Å away). At a charge of −3, it has 6 O at 2.14 to 2.60 Å, where Zr had 7 O at 2.03 to 2.26 Å (of which 1 O is now 2.63 Å away).", "The defect's own relaxation in HSE06 gained 0.05 eV at +1, 0.09 eV at 0, 0.01 eV at −1, 0.02 eV at −2 and 0.02 eV at −3.", "The following capture's numbers are only for information, and aren't settled, since one of its two states isn't counted as stable. At a charge of 0 the defect can capture an electron from the conduction-band bottom, which frees 4.88 eV. The atoms then move, by 3.0 amu^½ Å in mass-weighted distance, and give 1.40 eV to phonons, so the emission peaks at 3.48 eV. Of that relaxation, 0.34 eV is the correction for the cell's size, mostly for the ions' polarisation beyond it. The motion and its forces are only those within the cell. By the forces that set off that motion, the phonons' mean energy is 49 meV, and so the Huang–Rhys factor is 28. That makes the band 0.62 eV wide at half its height in the cold, and 0.72 eV at 300 K. The two states' parabolas cross 2.2 eV up, which is the classical barrier to capture without light. Any error in HSE06's gap passes into these energies. This capture is at the level (0/−1), 0.86 eV above the valence-band top and 4.88 eV below the conduction-band bottom. That isn't among the levels above, since the state at a charge of 0 misses being stable by 0.36 eV where it comes nearest. In that state, with one unpaired electron and 75% of the atoms' spin on one O, it has 6 O at 1.98 to 2.07 Å, where Zr had 7 O at 2.03 to 2.26 Å (of which 1 O is now 2.76 Å away), and lies 0.3 Å off the site.", "HSE06 often makes so wide a gap too narrow, by a few tenths of an eV or, in the widest, by over 2 eV, so levels may lie further from one edge or both than is given, and one just inside the true gap may be missed."], "on DD-RSH-CAM": ["Our DFT code then relaxed the perfect cell and five of the defect's structures in DD-RSH-CAM, on the same lattice. The perfect cell's atoms moved by up to 0.06 Å, which gained 0.25 eV, and the defect's structures were given the same moves beforehand. The valence-band top and the gap of 6.72 eV are DD-RSH-CAM's by our DFT code for the crystal's own cell, whose atoms were relaxed likewise, but on a k-mesh and with its symmetry kept. That widened the gap by 0.06 eV. DD-RSH-CAM's share of exact exchange falls from 100% at short range to 20% at long range, which is the inverse of the crystal's electronic permittivity, and is half way between at 0.3 Å. Where a band edge is made of d levels whose shell isn't full, DD-RSH-CAM's gap can be far too wide: by 1 to 3 eV in the monoxides from MnO to NiO (Liu et al., 2020, J. Phys.: Condens. Matter 32, 015502). In our tests it is 0.7 eV too wide in TiO₂, whose shell is empty, and in LiCoO₂, whose cobalt has no moment, it is 6.5 eV where HSE06 gives 4.2.", "The study in r²SCAN has these doubts. At a charge of −3, but for the move of the conduction-band bottom to HSE06's, electrons are bound hardly more deeply than in the perfect crystal, if at all, and may lie on the host. So that charge isn't counted. Whether a charge more negative than −1 is stable isn't known, since that turns on an energy that this method can't give. The hybrid started only from its structures, so a level beside a charge of −3 isn't settled here either.", "At each structure's end our DFT code searched for a lower electronic state, with the net spin free. The atoms were held in that search, so it can miss a state that is lower only once they have moved. For the states that count it found none more than 0.03 eV lower.", "With r²SCAN, VASP also relaxed the states that are stable or nearly so in a larger supercell, of 192 atoms whose images lie 14.3 Å apart, and corrected them likewise. That changed their energies by −0.01 eV at +1, +0.02 eV at 0, +0.01 eV at −1, 0.00 eV at −2 and −0.03 eV at −3. DD-RSH-CAM wasn't run in that cell, and its energies at those charges are given the same changes. Any other charge takes the change of the nearest one that was repeated.", "As the Fermi level rises through the gap, the defect's charge seems to go from +1 to −1, then −3. (+1/−1) lies 1.92 eV above the valence-band top and 4.80 eV below the conduction-band bottom. It takes more than one electron at once (negative U), and there the charge 0 lies 0.21 eV higher. (−1/−3) isn't settled, and came out 6.08 eV above the valence-band top and 0.64 eV below the conduction-band bottom. It takes more than one electron at once (negative U), and there the charge −2 lies 0.17 eV higher.", "Counting from the valence-band top, the study from r²SCAN's energies, in HSE06's gap of 5.7 eV, has (+1/−1) at 1.05 eV; (−1/−3) at 5.23 eV. That puts (+1/−1) 4.66 eV and (−1/−3) 0.48 eV below HSE06's conduction-band bottom. Not all of that study's levels are settled.", "At a charge of −1, it has 6 O at 1.96 to 2.22 Å, where Zr had 7 O at 2.03 to 2.29 Å (of which 1 O is now 2.77 Å away). At a charge of −3, it has 5 O at 2.14 to 2.56 Å, where Zr had 7 O at 2.03 to 2.29 Å (of which 2 O are now 2.65 Å away).", "The defect's own relaxation in DD-RSH-CAM gained 0.09 eV at +1, 0.20 eV at 0, 0.02 eV at −1, 0.05 eV at −2 and 0.05 eV at −3.", "The following capture's numbers are only for information, and aren't settled, since one of its two states isn't counted as stable. At a charge of 0 the defect can capture an electron from the conduction-band bottom, which frees 5.01 eV. The atoms then move, by 3.2 amu^½ Å in mass-weighted distance, and give 1.51 eV to phonons, so the emission peaks at 3.51 eV. Of that relaxation, 0.36 eV is the correction for the cell's size, mostly for the ions' polarisation beyond it. The motion and its forces are only those within the cell. By the forces that set off that motion, the phonons' mean energy is 50 meV, and so the Huang–Rhys factor is 30. That makes the band 0.64 eV wide at half its height in the cold, and 0.75 eV at 300 K. The two states' parabolas cross 2.0 eV up, which is the classical barrier to capture without light. Any error in DD-RSH-CAM's gap passes into these energies. This capture is at the level (0/−1), 1.71 eV above the valence-band top and 5.01 eV below the conduction-band bottom. That isn't among the levels above, since the state at a charge of 0 misses being stable by 0.21 eV where it comes nearest. In that state, with one unpaired electron and 83% of the atoms' spin on one O, it has 6 O at 1.96 to 2.08 Å, where Zr had 7 O at 2.03 to 2.29 Å (of which 1 O is now 2.80 Å away), and lies 0.3 Å off the site."]}, "run_times": ["HSE06 single point, with a search for lower states, in our DFT code (96 atoms): 25 s on one H100.", "HSE06 relaxation, with a search for lower states, in our DFT code (96 atoms): 19 s on one H200.", "HSE06 band edges of the host in our DFT code (12 atoms): 17 s on 16 vCPUs (AMD EPYC).", "HSE06 relaxation of the host's own cell in our DFT code (12 atoms): 60 s on 8 vCPUs (Intel Xeon).", "HSE06 band edges of the host in our DFT code (12 atoms): 54 s on 8 vCPUs (Intel Xeon).", "HSE06 relaxation, with a search for lower states, in our DFT code, 5 runs (96 atoms): 1,093 to 3,279 s each on 8 vCPUs (Intel Xeon).", "DD-RSH-CAM single point, with a search for lower states, in our DFT code (96 atoms): 37 s on one H200.", "DD-RSH-CAM relaxation, with a search for lower states, in our DFT code (96 atoms): 30 s on one H200.", "DD-RSH-CAM band edges of the host in our DFT code (12 atoms): 31 s on 16 vCPUs (AMD EPYC).", "DD-RSH-CAM relaxation of the host's own cell in our DFT code (12 atoms): 119 s on 8 vCPUs (AMD EPYC).", "DD-RSH-CAM band edges of the host in our DFT code (12 atoms): 67 s on 8 vCPUs (AMD EPYC).", "DD-RSH-CAM relaxation, with a search for lower states, in our DFT code, 5 runs (96 atoms): 1,576 to 7,596 s each on 8 vCPUs (AMD EPYC, Intel Xeon).", "HSE06 single point, with a search for lower states, in our DFT code (96 atoms): 306 s on 8 vCPUs (Intel Xeon).", "DD-RSH-CAM single point, with a search for lower states, in our DFT code (96 atoms): 340 s on 8 vCPUs (AMD EPYC).", "HSE06 single point of a reference in our DFT code, 2 runs (2 to 4 atoms): 37 to 41 s each on 8 vCPUs (AMD EPYC).", "r²SCAN single point, with a search for lower states, in our DFT code, 4 runs (96 atoms): 91 to 650 s each on 8 vCPUs (AMD EPYC, Intel Xeon).", "r²SCAN single point of a reference in our DFT code, 2 runs (2 to 4 atoms): 4 to 8 s each on 8 vCPUs (AMD EPYC).", "G₀W₀ of the host in our DFT code (12 atoms): 27 s on 16 vCPUs (AMD EPYC).", "G₀W₀ of a doped supercell in our DFT code, 2 runs (96 atoms): 195 to 196 s each on 16 vCPUs (AMD EPYC)."]}